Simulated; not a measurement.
{"formula": "Ca2Au4GaAl3", "space_group": "P-4m2", "property": "optical response and colour of a metal", "method": {"name": "r²SCAN", "program": "dft", "known_error": "In our tests on 21 metals, its reflectance near 633 nm missed the measured one by 4 percentage points in the median, but by 19 to 28 in copper, TiN and AuAl₂, and in an earlier test by 38 in VN."}, "notes": ["The spectrum is that of independent particles, without local fields or spin–orbit coupling. The free electrons' damping isn't calculated, but taken as 0.1 eV. The transitions between bands are smeared by 0.1 eV, and their lifetimes, which would smooth peaks and dips, are left out.", "A reflectance is a flat surface's at normal incidence, and the colour is that of its mirror reflection in daylight. They and ε are means over polarisations. The film is free-standing and has that mean ε, and the sunlight is AM1.5G. The sphere is far smaller than the wavelength, and a value for a range is a mean over photon energy. The dip is the lowest clear local minimum from 390 to 750 nm, and its place is only rough.", "r²SCAN puts the filled d bands of Au too high, so any transitions from them begin too low, in a true metal by some tenths of an eV.", "The lowest plasmon is taken as the first energy at which ε₁ rises through zero with an ε₂ under 2, or under 5 if that zero is sharp. The strongest peak of energy loss can lie far higher. Over 8 eV ε₁ often grazes zero, so the plasmon can be many eV wide, and another zero could have counted. Its energy hasn't been tested against measurement."], "values": {"unscreened_plasma_energy_of_free_electrons_eV": 5.29, "least_unscreened_plasma_energy_over_polarisations_eV": 2.99, "polarisation_of_plasmon_and_onset": "across c", "lowest_plasmon_eV": 8.51, "interband_onset_eV": null, "reflectance_percent": {"450 nm": 68, "550 nm": 72, "633 nm": 69, "650 nm": 70}, "permittivity_at_633_nm": {"ε1": -12, "ε2": 16}, "dip_in_reflectance": {"wavelength_nm": 600, "reflectance_percent": 67}, "interband_ε2": {"0.5 eV": 96, "0.75 eV": 71, "1 eV": 43, "1.25 eV": 25, "1.5 eV": 21, "2 eV": 15, "3 eV": 5.2, "5 eV": 5.3}, "plasmonic_quality_−ε1/ε2_at_633_nm": 0.78, "colour_CIELAB": {"L*": 87, "a*": -4, "b*": 2, "C*": 4}, "sunlight_absorbed_by_an_opaque_piece_percent": 27, "daylight_through_a_10_nm_film_percent": 26, "width_of_hyperbolic_range_eV": 0.0, "absorption_of_a_small_sphere_in_water_um2_per_um3": {"400 to 700 nm": 24, "700 to 1350 nm": 3.9}, "mean_interband_ε2_from_800_to_2500_nm": 48}, "structure": {"cell": {"a": 4.376, "c": 10.523}, "sites": [["Ca", "2g", 0, 0.5, 0.2515], ["Au", "1a", 0, 0, 0], ["Au", "1b", 0.5, 0.5, 0], ["Au", "2g", 0, 0.5, 0.6352], ["Ga", "1c", 0.5, 0.5, 0.5], ["Al", "1d", 0, 0, 0.5], ["Al", "2g", 0, 0.5, 0.8724]], "relaxed_in": "r²SCAN", "starting_structure": "a calculated one from the Alexandria database"}, "ground_state": {"method": "r²SCAN", "program": "dft", "energy_above_hull_meV_per_atom": 13, "magnetic_order": "none"}, "notes_on_the_results": {"notes": ["The free electrons' plasma energy is 5.29 eV (6.1 across c and 3.0 along c). The plasmon is given for light polarised across c, where the crystal conducts best. With the transitions between bands, the lowest plasmon lies at 8.51 eV, where that polarisation's ε₁ rises through zero and ε₂, with the free electrons' part, is 1.9. By axis, the lowest plasmons are: none under 8 eV across c and 3.29 eV (a zero at 0.24 eV is too damped) along c.", "Up to 8 eV, the mean ε₂ of the transitions between bands has a local peak of 6.0 at 3.8 eV. For light polarised across c, the ε₂ of the transitions between bands is already over 1 at 0.3 eV, the lowest energy that is looked at, so no onset is given. A clear window, in which it stays under 1 just above the plasmon, is looked for only where the plasmon lies under 5 eV.", "At 633 nm, depending on the polarisation, it reflects 66% across c and 75% along c, a contrast of 9 points.", "The absorption of a small sphere of it in water has no strong, clear peak between 0.5 and 5 eV, but rises to 82 μm² per μm³ by 5 eV. The sphere's plasmon needs ε₁ near −3.5 and a small ε₂.", "From 3.29 eV to 3.75 eV, ε₁ is negative for one polarisation and positive for another, and that is the widest of several such stretches. But to count as hyperbolic it has to be larger in size than ε₂ in both, and no such range is 0.05 eV wide. Within that stretch it comes nearest at 3.44 eV, where ε is −3.7 + 4.7i across c and 1.6 + 5.4i along c."]}, "run_times": {"this_property": ["r²SCAN single point with independent-particle optics (10 atoms, 294 k-points, 147-point k-mesh for the optics, 131 bands, k·p interpolation between the k-points): 1.8 min on 4 vCPUs (AMD EPYC)."]}}